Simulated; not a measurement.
{"formula": "Zn2MnSe3", "space_group": "Cc", "property": "magnetic ordering temperature, exchange couplings and magnons", "method": {"name": "r²SCAN linear response, with a classical Monte Carlo", "program": "The DFT code and UppASD 6.0.2"}, "notes": ["The spins are turned slightly, with all the electrons free to relax, and the energy is mapped on E = −Σ J e·e over pairs of unit vectors, so a positive J favours parallel spins.", "The magnons are from linear spin-wave theory without anisotropy.", "The Curie–Weiss temperature is much rougher than an ordering temperature, and can have the wrong sign where couplings compete.", "A coupling's neighbours are the number of such pairs that an atom of its first site has, on average.", "With the same couplings, quantum spins S would have mean-field and Curie–Weiss temperatures (S + 1)/S times as large as these classical ones.", "The remaining notes are on the crystal's structure and ground state.", "r²SCAN can choose the wrong magnetic order, or give one to a crystal that really has none."], "caution": "Some of these results are doubtful; see the notes after them.", "structure": {"cell": {"a": 7.024, "b": 12.175, "c": 6.989, "beta": 109.31}, "sites": [["Zn", "4a", -0.0001, 0.0835, -0.0004], ["Zn", "4a", 0, 0.2474, 0.5], ["Mn", "4a", 0.0007, 0.4165, 0.9994], ["Se", "4a", 0.1184, 0.0822, 0.3721], ["Se", "4a", 0.1285, 0.2461, 0.8731], ["Se", "4a", 0.1297, 0.412, 0.3807]], "relaxed_in": "r²SCAN", "starting_structure": "a calculated one from the Alexandria database"}, "values": {"neel_temperature_K": 31, "mean_field_temperature_K": 166, "curie_weiss_temperature_K": -176, "model_keeps_the_order": true, "magnon_bandwidth_meV": 18, "fastest_magnon_speed_km_per_s": 9.7, "slowest_magnon_speed_km_per_s": 0.45, "mean_spins_with_what_they_induce_μB": {"Mn": 4.94}, "chief_couplings": [{"pair": "Mn–Mn", "distance_Å": 4.04, "neighbours": 2, "spins": "opposed", "J_meV": -20.4}, {"pair": "Mn–Mn", "distance_Å": 7.03, "neighbours": 8, "spins": "half opposed", "J_meV": -0.23}, {"pair": "Mn–Mn", "distance_Å": 8.11, "neighbours": 2, "spins": "opposed", "J_meV": -1.0}]}, "ground_state": {"method": "r²SCAN", "program": "dft", "energy_above_hull_meV_per_atom": 10, "magnetic_order": "antiferromagnetic"}, "notes_on_the_results": {"notes": ["In this calculation it is an insulator.", "All of one atom's couplings add up to: Mn +42.9 meV. In such a sum each counts as positive where it favours this order. The model fades them out between 7 and 14 Å, and each sum is of the faded ones, though the chief couplings are given whole. In the model, parallel spins lie 44 meV per spin above this order, with the structure held.", "This order isn't quite stable in the model, but cooling it in UppASD finds nothing that is lower by a thousandth of its energy.", "In one direction its order has next to no stiffness, since its layers or chains are hardly coupled or since couplings cancel, and a lone layer or chain of such spins never quite orders. So the Monte Carlo's figure is only an estimate: the temperature at which the order spreads across the finite sample that was simulated, or across one of its layers. Whether and where the real crystal orders would depend on its anisotropy and on quantum fluctuations, which are left out.", "The response is on a k-mesh of 32 points, with a smearing of 0.05 eV.", "For Cr, Mn, Fe and Ni, r²SCAN's couplings are usually too strong (judging by Alaei et al., arXiv:2504.15764). Classical spins order too low, which partly hides that in the temperature.", "The remaining notes are on the crystal's structure and ground state.", "Without a U, the gap in r²SCAN of a compound with moments on an open d shell can be several times too narrow."]}, "run_times": {"this_property": ["r²SCAN single point (24 atoms, 32 k-points, spin-polarised, light settings): 18 s on 16 vCPUs (AMD EPYC).", "r²SCAN single point with exchange couplings (24 atoms, 32 k-points, spin-polarised): 15 min on 16 vCPUs (Intel Xeon).", "UppASD, classical Heisenberg Monte Carlo temperature scan with the model's ground state and spin waves (4 spins and 152 couplings per cell, supercells of some thousands of spins): 1.8 min on 2 vCPUs (AMD EPYC).", "UppASD, classical Heisenberg Monte Carlo temperature scan with the model's ground state and spin waves, repeated with runs 16 times as long (4 spins and 152 couplings per cell, supercells of some thousands of spins): 17 min on 4 vCPUs (AMD EPYC).", "Together these used 5.4 vCPU-hours."]}}